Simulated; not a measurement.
{"reaction": "SiPh(OMe)3 → SiPh(OMe)2 + OMe", "what": "Loss of OMe from trimethoxy(phenyl)silane as a radical, in the gas", "ligands": {"Ph": "phenyl", "OMe": "methoxo"}, "about": "Each species is calculated as one uncharged molecule in vacuum, in its lowest form found, whatever its form in a real solid, liquid or vapour. Molecules are chosen to fill series, and some have never been made.", "series": ["Loss of OMe from Si(OMe)3Z as a radical, in the gas"], "method": {"program": "The DFT code, in Gaussian basis sets, with all electrons and scalar relativity (X2C).", "structures": "Shapes, conformers and spins were searched with the learned potential OrbMol-v2. The lowest few of each spin were then relaxed in PBE0-D3(BJ), which also gave the harmonic vibrations. That used x2c-TZVPPall on C and H, and the energies' basis on other atoms.", "energies": "Single points on those structures, each with a search for lower electronic states, in x2c-TZVPPall (quadruple zeta from K on) with added diffuse functions, and with no counterpoise correction. Open shells are unrestricted, and so is a singlet where that lowers it. Each species has the spin that is lowest in ωB97M-V, which is the main method. ωB97M(2) is a double hybrid.", "CCSD(T)": "On restricted Hartree–Fock orbitals, in x2c-TZVPPall, plus MP2's change on going to x2c-QZVPPall with added diffuse functions. Hf to Hg instead have cc-pwCVTZ-PP and cc-pwCVQZ-PP, with core potentials. The valence is correlated, with any shells just under it, and the rest is frozen. It isn't extrapolated to a complete basis.", "thermal_terms": "An ideal gas at 1 bar, of rigid rotors with PBE0-D3(BJ)'s unscaled harmonic vibrations. The entropy of modes under about 100 cm⁻¹ is damped by Grimme's formula. Only one conformer counts, so entropies and free energies of floppy molecules are rough. All the methods share these terms, and the spin–orbit shift.", "charges_and_bond_orders": "Intrinsic charges and spin populations come from the DFT code's own form of intrinsic atomic orbitals, and bond orders are Wiberg–Mayer indices in similar orbitals.", "spin_orbit_coupling": "Only degenerate radicals' first-order lowering is counted, from their PBE0 orbitals, or for a free atom from the DFT code's built-in PBE atom."}, "check_against_measurements": "This reaction counts as unchecked, as the check had too few cases like it. On 36 measured main-group bond enthalpies (nearly all to H, halogens or alkyls, and none of them to Ga or In), ωB97M-V is off by a mean of 10 kJ/mol (3.1%), and passes the marks that were set beforehand.", "check_of_the_search": "Of 139 random reactions that were searched again, with 2.5 times the effort and other random starts, 0 of 263 species and 2 of 32 saddles came out over 4 kJ/mol lower. The largest fall in a barrier was 41 kJ/mol (13%). The reaction enthalpies moved by a mean of 0.1 kJ/mol (0.04%). That leaves out 1 whose repeat hadn't ended.", "products_less_reactants": {"enthalpy_at_298_K_kJ_per_mol": {"ωB97M-V": 514.1, "PBE0-D3(BJ)": 479.3, "r²SCAN-D4": 474.3, "ωB97M(2)": 514.1, "CCSD(T)": 518.5}, "agreement": "The 5 values agree on its sign. They span 44 kJ/mol, or 9% of ωB97M-V's.", "its_parts_kJ_per_mol": {"ωB97M-V electronic energy": 531.8, "spin–orbit shift": -0.8, "PBE0-D3(BJ) zero-point energy": -20.0, "heating to 298 K": 3.0}, "PBE0-D3(BJ)_entropy_at_298_K_J_per_mol_K": 178, "ωB97M-V_Gibbs_energy_at_1_bar_kJ_per_mol": {"298 K": 461, "500 K": 424, "700 K": 387}, "D3(BJ)_dispersion's_part_of_PBE0's_value_kJ_per_mol": 12.6}, "the_broken_bond_in_PBE0-D3(BJ)": {"ligand": "OMe", "distances_Å": {"Si–O": 1.638}, "bond_order": 0.75, "relaxed_force_constant_N_per_m": 462, "ligand's_intrinsic_charge_e": -0.46, "ligand's_Bader_charge_e": -0.83, "electronic_energy_to_part_the_unrelaxed_fragments_kJ_per_mol": 506, "their_relaxation_afterwards_kJ_per_mol": {"the rest": -4, "the ligand": -6}}, "ceilings_on_the_rate": {"method": "A rough ceiling, as no path was searched: the equilibrium constant, times the rate at which the two products would rejoin if every collision of hard spheres 5 Å across did so, and at most kT/h. A barrier to rejoining, a change of spin or the need to line up makes the real rate lower, perhaps by powers of ten. It's the forward rate alone, in the high-pressure limit, so a small molecule at a reactor's pressure can be far slower, and a surface far faster. The rates aren't checked against measurements, and an error of 10 kJ/mol changes one 8-fold at 300 °C. The methods share their entropies, whose error can be tenfold too, and isn't in the spread.", "200 °C": {"log10_of_the_rate_per_s": {"ωB97M-V": -37.5, "PBE0-D3(BJ)": -33.6, "r²SCAN-D4": -33.1, "ωB97M(2)": -37.5, "CCSD(T)": -37.9}, "spread_across_methods_in_powers_of_ten": 4.9, "in_ωB97M-V": {"set_by": "the products' parting", "ΔH_kJ_per_mol": 514, "log10_of_the_prefactor_of_exp(−ΔH/RT)_per_s": 19.2}}, "300 °C": {"log10_of_the_rate_per_s": {"ωB97M-V": -27.6, "PBE0-D3(BJ)": -24.4, "r²SCAN-D4": -23.9, "ωB97M(2)": -27.6, "CCSD(T)": -28.0}, "spread_across_methods_in_powers_of_ten": 4.0, "in_ωB97M-V": {"set_by": "the products' parting", "ΔH_kJ_per_mol": 513, "log10_of_the_prefactor_of_exp(−ΔH/RT)_per_s": 19.2}}, "400 °C": {"log10_of_the_rate_per_s": {"ωB97M-V": -20.6, "PBE0-D3(BJ)": -17.9, "r²SCAN-D4": -17.5, "ωB97M(2)": -20.6, "CCSD(T)": -20.9}, "spread_across_methods_in_powers_of_ten": 3.4, "in_ωB97M-V": {"set_by": "the products' parting", "ΔH_kJ_per_mol": 512, "log10_of_the_prefactor_of_exp(−ΔH/RT)_per_s": 19.1}}}, "species": [{"species": "SiPh(OMe)3", "name": "trimethoxy(phenyl)silane", "formula": "C9H14O3Si", "spin": "singlet", "starts_relaxed": {"by the learned potential": 32, "by DFT, until clearly higher": 3}, "in_PBE0-D3(BJ)": {"bonds_to_the_centre": [{"ligand": "Ph", "count": 1, "distances_Å": {"Si–C": 1.852}, "bond_order": 0.8, "relaxed_force_constant_N_per_m": 316, "ligand's_intrinsic_charge_e": -0.31}, {"ligand": "OMe", "count": 3, "distances_Å": {"Si–O": 1.63}, "bond_order": 0.77, "relaxed_force_constant_N_per_m": 481, "ligand's_intrinsic_charge_e": -0.45}], "angles_degrees": {"C–Si–O": [107, 110, 114], "O–Si–O": [105, 107, 113]}, "centre's_charge_e": {"intrinsic": 1.68, "Bader": 3.18}, "dipole_moment_D": 0.94, "highest_filled_level_eV": -7.34, "orbital_gap_eV": 6.7, "zero_point_energy_kJ_per_mol": 578.7, "entropy_at_298_K_J_per_mol_K": 524, "strongest_harmonic_infrared_bands_[cm⁻¹,km/mol]": [[768, 156], [1147, 571], [1161, 179], [1216, 236], [3024, 183]], "atoms_Å": "Si 0.000 0.000 0.000; C 0.714 0.415 2.699; C 1.119 1.157 3.799; C 1.417 2.503 3.652; C 1.309 3.104 2.405; C 0.901 2.359 1.309; C 0.595 1.003 1.438; H 0.493 -0.640 2.824; H 1.206 0.684 4.770; H 1.736 3.085 4.508; H 1.545 4.155 2.288; H 0.823 2.831 0.337; C -2.369 -0.901 0.892; O -1.619 -0.178 -0.056; H -3.413 -0.894 0.578; H -2.302 -0.442 1.883; H -2.028 -1.938 0.959; C 0.030 0.437 -2.647; O 0.450 0.793 -1.348; H 0.329 -0.585 -2.896; H -1.056 0.517 -2.744; H 0.500 1.120 -3.354; C 1.979 -1.809 0.153; O 0.600 -1.522 0.087; H 2.481 -1.553 -0.785; H 2.097 -2.879 0.330; H 2.466 -1.263 0.967"}}, {"species": "SiPh(OMe)2", "name": "dimethoxo(phenyl)silicon", "formula": "C8H11O2Si", "spin": "doublet", "⟨S²⟩_in_ωB97M-V": 0.752, "starts_relaxed": {"by the learned potential": 32, "by DFT, until clearly higher": 3}, "in_PBE0-D3(BJ)": {"bonds_to_the_centre": [{"ligand": "Ph", "count": 1, "distances_Å": {"Si–C": 1.854}, "bond_order": 0.89, "relaxed_force_constant_N_per_m": 297, "ligand's_intrinsic_charge_e": -0.26}, {"ligand": "OMe", "count": 2, "distances_Å": {"Si–O": 1.644}, "bond_order": 0.83, "relaxed_force_constant_N_per_m": 437, "ligand's_intrinsic_charge_e": -0.44}], "angles_degrees": {"C–Si–O": [106, 107], "O–Si–O": [115]}, "centre's_charge_e": {"intrinsic": 1.16, "Bader": 2.35}, "centre's_intrinsic_spin_population": 0.75, "dipole_moment_D": 1.33, "highest_filled_level_eV": -5.37, "orbital_gap_eV": 3.49, "zero_point_energy_kJ_per_mol": 463.2, "entropy_at_298_K_J_per_mol_K": 469, "strongest_harmonic_infrared_bands_[cm⁻¹,km/mol]": [[812, 96], [1142, 190], [1154, 342], [1213, 236], [3021, 167]], "atoms_Å": "Si 0.000 0.000 0.000; C 2.332 1.066 1.206; C 3.452 1.028 2.021; C 3.724 -0.104 2.775; C 2.871 -1.198 2.715; C 1.751 -1.160 1.900; C 1.463 -0.025 1.139; H 2.119 1.956 0.624; H 4.113 1.885 2.070; H 4.600 -0.134 3.412; H 3.079 -2.081 3.307; H 1.085 -2.014 1.862; C -1.423 2.086 -1.023; O -0.450 1.575 -0.143; H -2.427 1.967 -0.606; H -1.387 1.593 -2.000; H -1.233 3.151 -1.166; C -2.329 -1.417 0.066; O -1.133 -0.985 0.671; H -3.121 -0.673 0.196; H -2.198 -1.607 -1.004; H -2.644 -2.343 0.547"}}, {"species": "OMe", "name": "methoxyl radical", "formula": "CH3O", "smiles": "C[O]", "spin": "doublet", "⟨S²⟩_in_ωB97M-V": 0.754}], "run_times": ["search over shapes, conformers and spins, with the learned potential OrbMol-v2, 3 runs (5 to 27 atoms): 16 to 100 s each on 4 vCPUs (AMD EPYC).", "PBE0-D3(BJ) relaxations and vibrations, in the DFT code (27 atoms): 103 s on 16 vCPUs (AMD EPYC).", "single points in four functionals, with PBE0's charges and bond orders, in the DFT code (27 atoms): 78 s on 16 vCPUs (AMD EPYC).", "PBE0-D3(BJ) relaxations and vibrations, in the DFT code (22 atoms): 189 s on 8 vCPUs (AMD EPYC).", "single points in four functionals, with PBE0's charges and bond orders, in the DFT code (22 atoms): 74 s on 8 vCPUs (AMD EPYC).", "PBE0-D3(BJ) relaxations and vibrations, in the DFT code (5 atoms): 26 s on 4 vCPUs (AMD EPYC).", "single points in four functionals, with PBE0's charges and bond orders, in the DFT code (5 atoms): 17 s on 4 vCPUs (AMD EPYC).", "CCSD(T) in a triple-zeta basis, and MP2 in a quadruple-zeta one, in the DFT code, 2 runs (22 to 27 atoms): 44 to 54 s each on one H200.", "CCSD(T) in a triple-zeta basis, and MP2 in a quadruple-zeta one, in the DFT code (5 atoms): 16 s on 4 vCPUs (AMD EPYC).", "PBE0-D3(BJ) single points of the two unrelaxed fragments, in the DFT code (22 atoms): 8 s on 8 vCPUs (AMD EPYC)."]}